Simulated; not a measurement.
{"formula": "Rb5P4", "space_group": "C2/m", "property": "band gap", "method": {"name": "HSE06, without phonons or spin–orbit coupling", "program": "dft", "known_error": "We have no test on such magnets, and in our tests on 44 magnetic insulators of 3d metals HSE06 missed the measured gap by 0.7 eV on average."}, "notes": ["Whether the gap is direct is judged in the zone of the magnetic cell, which is twice as large as the crystal's primitive cell and folds its bands.", "The remaining notes are on the crystal's structure and ground state.", "r²SCAN+rVV10 can choose the wrong magnetic order, or give one to a crystal that really has none."], "structure": {"cell": {"a": 11.541, "b": 5.387, "c": 10.31, "beta": 118.4}, "sites": [["Rb", "2a", 0, 0, 0], ["Rb", "4i", 0.1264, 0, 0.4264], ["Rb", "4i", 0.2462, 0, 0.835], ["P", "4i", 0.4129, 0, 0.3872], ["P", "4i", 0.4694, 0, 0.2129]], "relaxed_in": "r²SCAN+rVV10", "starting_structure": "a calculated one, made by putting other elements into a structure from the Materials Project or the Crystallography Open Database and relaxing it with the learned potential PET-OMat"}, "values": {"band_gap_eV": 0.66, "gap_type": "indirect", "least_direct_gap_eV": 0.87, "sizes_of_the_largest_moments_within_atomic_spheres_μB": {"P": 0.1}}, "ground_state": {"method": "r²SCAN+rVV10", "program": "dft", "energy_above_hull_meV_per_atom": 0, "band_gap_eV": 0.25, "magnetic_order": "antiferromagnetic"}, "run_times": {"this_property": ["HSE06 single point with band energies, 2 runs (18 atoms, 18 k-points, spin-polarised): 32 s (bands at 7 k-points) and 34 s (bands at 9 k-points) on 32 vCPUs (Intel Xeon)."]}}